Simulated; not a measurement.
{"formula": "CdGeP2", "space_group": "I-42d", "property": "relaxed structure and ground state", "method": {"name": "r²SCAN+D4", "program": "dft", "in_general": "The crystal is relaxed with density functional theory in a plane-wave PAW code, using r²SCAN+D4, with spin. That is r²SCAN, a meta-GGA functional, with the D4 correction for dispersion forces. DFT starts from a learned potential's guess (PET-MAD or PET-OMat) where that lies near the starting structure, and from the starting structure too where the guess goes far. A few collinear magnetic orders are tried wherever a moment survives, and the relaxation keeps the starting symmetry unless such an order lowers it. All this is at 0 K, for perfectly ordered crystals, without zero-point energy, spin–orbit coupling or a Hubbard U. D4 adds an attraction between pairs of atoms, whose strength goes by their elements, their numbers of neighbours and their estimated charges, and a term for triples. For many elements the pairs' strength can change abruptly with the number of neighbours, which put steps of up to 40 meV per atom in the energies of their measured crystals as we scaled the cells. Such steps turned up with Be, Na, Mg, K, Ca, Cr, Mn, Fe, Co, Ni, Rb, Sr, Tc, Ru, Pd, In, Sn, Cs, Ba, Eu, Re, Os, Tl and Pb, though seldom with some of them. Smaller ones, of up to about 7 meV per atom, also turned up with some of the other elements, most often Mo and W."}, "values": {"volume_Å3_per_atom": 22.21, "density_g_per_cm3": 4.62, "formation_energy_eV_per_atom": -0.167, "band_gap_eV": 1.32, "least_direct_gap_eV": 1.32, "magnetic_order": "none"}, "structure": {"cell": {"a": 5.739, "c": 10.79}, "sites": [["Cd", "4a", 0, 0, 0], ["Ge", "4b", 0, 0, 0.5], ["P", "8d", 0.2833, 0.25, 0.125]], "relaxed_in": "r²SCAN+D4", "starting_structure": "a measured one from the Crystallography Open Database", "before_relaxation": {"space_group": "I-42d", "cell": {"a": 5.738, "c": 10.765}, "sites": [["Cd", "4a", 0, 0, 0], ["Ge", "4b", 0, 0, 0.5], ["P", "8d", 0.2839, 0.25, 0.125]]}}, "measured": ["Measured at an unlisted temperature: a = 5.738 Å and c = 10.765 Å (Zeitschrift für Kristallographie 155, 319, 1981; COD 8103559). The relaxed volume is 0.3% larger. In the measured cell, the relaxed fractional coordinates put every atom within 0.01 Å of its measured place."], "notes_on_the_results": {"notes": ["Relaxed CdGeP₂: space group I-42d, 8 atoms in the primitive cell, 22.21 Å³ per atom, 4.62 g/cm³", "Neighbours: Cd has 4 P at 2.55 Å [CdP₄ tetrahedron, angles 106 to 116°]. Ge has 4 P at 2.33 Å [GeP₄ tetrahedron]. P has 2 Ge at 2.33 Å and 2 Cd at 2.55 Å. The shortest Cd–Cd distance is 3.94 Å, Cd–Ge 3.94 Å and Ge–Ge 3.94 Å.", "Formation energy: −0.167 eV per atom, from hcp Cd (space group P6_3/mmc), Ge (space group Fd-3m) and black P (space group Cmce; measured enthalpies start from red P or else from white P, which lies higher).", "Magnetism: no moments survive from a start with parallel spins.", "Band gap (r²SCAN+D4): 1.32 eV, direct, at Γ."]}, "run_times": {"this_calculation": ["r²SCAN+D4 single point, 2 runs (8 atoms): 8 s (245 k-points) and 13 s (75 k-points, spin-polarised) on 4 vCPUs (AMD EPYC).", "r²SCAN+D4 relaxation (8 atoms, 75 k-points, 4 steps): 16 s on 4 vCPUs (AMD EPYC).", "r²SCAN+D4 single point with band energies, 2 runs (8 atoms, 75 k-points): 5 s (bands at 3 k-points) and 9 s (bands at 38 k-points) on 4 vCPUs (AMD EPYC).", "Together these used 3.4 vCPU-minutes."]}}